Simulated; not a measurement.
{"formula": "Ca6Ag3Ge5", "space_group": "Cm", "property": "surface energy and work function", "of": {"face": "(2 0 -1)", "terminations": ["CaAg, with Ca at 0.14 Å beneath it as cut", "Ca, with CaGe at 0.16 Å, Ca at 0.30 Å and Ge at 0.75 Å beneath it as cut"]}, "method": {"name": "r²SCAN on a slab", "program": "dft", "known_error": "In our r²SCAN tests, work functions were 0.2 eV too low on average and up to 0.7 (37 faces of 16 crystals), and five elements' mean surface energies within 21% of measurement; compounds' are untested."}, "notes": ["The surface stress is rough: in our test on one face of a metal, it went from 0.8 to 1.9 N/m with the mesh and the thickness.", "The cut breaks 14.7 Ca–Ca (3.74 to 3.98 Å), 9.8 Ca–Ge (3.13 to 3.34 Å), 6.5 Ca–Ag (3.19 to 3.33 Å) and 1.6 Ag–Ge (2.63 Å) bonds per nm², for the two new faces together.", "The slab's two sides differ, so its energy and stress are their means, and any pair of numbers is in the order of the terminations.", "The slab is bare and stoichiometric. A learned potential (PET-OMat) chose its cut and starting positions, from which r²SCAN relaxed it, with its middle held. A reconstruction may have been missed, and no other thickness was tried."], "values": {"mean_surface_energy_J_per_m2": 0.61, "work_function_eV": [2.66, 2.62], "mean_tensile_surface_stress_averaged_over_directions_N_per_m": 0.6, "outer_atoms_move_out_from_slab_middle_A": [{"Ag": 0.01, "Ca": -0.16}, {"Ca": -0.05}]}, "structure": {"cell": {"a": 10.859, "b": 4.53, "c": 14.351, "beta": 109.88}, "sites": [["Ca", "2a", 0, 0, 0], ["Ca", "2a", 0.064, 0, 0.5397], ["Ca", "2a", 0.1372, 0, 0.3029], ["Ca", "2a", 0.2053, 0, 0.8467], ["Ca", "2a", 0.3414, 0, 0.1498], ["Ca", "2a", 0.8642, 0, 0.6977], ["Ag", "2a", 0.3674, 0, 0.5322], ["Ag", "2a", 0.7206, 0, 0.4649], ["Ag", "2a", 0.8473, 0, 0.3101], ["Ge", "2a", 0.4649, 0, 0.3779], ["Ge", "2a", 0.4987, 0, 0.8494], ["Ge", "2a", 0.5749, 0, 0.6992], ["Ge", "2a", 0.6291, 0, 0.1488], ["Ge", "2a", 0.7089, 0, 0.9992]], "relaxed_in": "r²SCAN", "starting_structure": "a calculated one from the Materials Project", "slab": {"atoms": 28, "thickness_A": 10.9, "surface_cell": {"a": 4.53, "b": 13.7, "gamma": 80.5}}}, "ground_state": {"method": "r²SCAN", "program": "dft", "energy_above_hull_meV_per_atom": 0, "magnetic_order": "none"}, "run_times": {"this_property": ["The learned potential PET-OMat, first guess at the structure, which DFT may not use (14 atoms): 13 s on 4 vCPUs (AMD EPYC).", "The learned potential PET-OMat, screening and relaxations of candidate slabs, 3 runs (at most 112 atoms): from 35 s (1 face) to 4.3 min (15 faces) on 16 vCPUs (Intel Xeon), summing to 5.5 min.", "r²SCAN relaxation in a fixed cell, 4 runs (cell with vacuum): from 28 s (14 atoms, 64 k-points, 4 steps) to 4.9 min (70 atoms, 12 k-points, 6 steps) on 16 vCPUs (Intel Xeon), summing to 7.5 min.", "r²SCAN single point, 7 runs: from 28 s (14 atoms, 144 k-points, cell with vacuum) to 4.0 min (70 atoms, 20 k-points, cell with vacuum) on 16 vCPUs (Intel Xeon), summing to 14 min.", "Together these used 7.1 vCPU-hours.", "These runs were for 4 cuts of its faces together."]}}